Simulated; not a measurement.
{"material": "amorphous Si₈₉Al₁₁ oxynitride with 35% N", "nominal_atomic_percent": {"Al": 4.14, "N": 21.82, "O": 40.52, "Si": 33.52}, "how_its_cells_were_made": "The learned potential PET-MAD-S 1.6 cooled 6 melts of about 101 atoms (starting temperature 3900 to 4400 K) at 87 to 97 K/ps, with its pressure corrected to DFT's, to 45% of their starting temperature, and then to 300 K in a few ps. VASP, in r²SCAN+rVV10 without spin, then relaxed each glass's atoms and volume at 0 K. Springs kept the hot anions from pairing. So fast a quench leaves more disorder than a real glass has, and the composition may really crystallise or unmix.", "cell": "Number 3 of 6. One cell's values scatter about the glass's.", "atoms_in_the_cell": {"Al": 4, "N": 22, "O": 41, "Si": 34}, "structure": {"method": "A learned potential's quench, last relaxed in r²SCAN+rVV10 by our DFT code.", "cubic_cell_side_angstrom": 10.819, "positions_angstrom": {"Al": [[2.44, 6.27, 9.46], [1.79, 5.46, 6.44], [3.17, 9.87, 6.54], [9.02, 3.61, 9.72]], "N": [[6.94, 0.1, 1.28], [9.91, 7.2, 1.55], [4.33, 5.94, 1.71], [7.48, 1.06, 3.69], [8.8, 9.56, 2.65], [3.32, 3.21, 1.73], [5.13, 3.88, 10.55], [8.95, 0.16, 5.35], [5.42, 2.31, 7.97], [6.83, 9.24, 4.62], [1.02, 2.14, 0.69], [4.91, 0.38, 5.74], [9.77, 1.22, 1.52], [10.19, 5.29, 3.86], [5.01, 8.58, 1.17], [2.5, 4.53, 10.56], [0.94, 2.92, 3.36], [6.19, 6.77, 5.47], [3.36, 1.74, 9.97], [7.21, 2.14, 6.27], [7.74, 8.54, 0.39], [7.0, 7.17, 2.59]], "O": [[7.93, 3.81, 8.4], [2.96, 4.81, 3.8], [2.94, 9.89, 10.53], [10.15, 8.82, 6.47], [1.63, 6.66, 2.64], [9.46, 2.87, 4.84], [8.97, 6.49, 9.94], [2.03, 8.56, 6.6], [8.6, 5.7, 6.3], [3.44, 6.08, 6.16], [0.33, 6.67, 5.78], [2.84, 10.5, 4.71], [3.61, 7.47, 9.78], [0.27, 4.76, 1.5], [6.92, 6.68, 8.25], [0.8, 8.89, 4.32], [10.6, 4.34, 9.73], [0.92, 4.11, 5.76], [8.74, 7.44, 4.49], [5.48, 9.63, 9.86], [6.16, 4.63, 6.77], [6.24, 2.72, 1.98], [3.37, 2.29, 4.37], [3.01, 10.74, 8.0], [1.02, 0.37, 2.99], [0.91, 6.5, 10.54], [0.91, 0.4, 9.71], [1.68, 5.77, 8.07], [6.35, 6.56, 10.72], [4.85, 0.63, 2.99], [10.54, 8.58, 9.76], [0.65, 0.19, 5.84], [3.93, 7.31, 3.97], [6.55, 10.4, 7.23], [7.99, 3.84, 0.32], [8.09, 8.71, 8.8], [9.32, 10.56, 10.59], [9.62, 2.01, 9.63], [9.72, 10.66, 8.06], [4.58, 8.67, 6.18], [6.31, 1.81, 10.32]], "Si": [[6.33, 9.54, 0.48], [5.71, 7.02, 1.35], [0.79, 4.8, 10.8], [0.39, 1.73, 2.24], [6.58, 3.16, 0.43], [4.48, 7.05, 5.49], [7.09, 7.56, 4.26], [0.69, 8.26, 5.84], [8.09, 10.28, 4.03], [8.41, 8.02, 1.88], [0.07, 6.06, 2.45], [2.52, 2.69, 0.29], [6.32, 1.18, 2.46], [2.51, 0.26, 9.5], [7.03, 5.99, 6.81], [4.15, 8.81, 10.49], [4.04, 0.84, 4.35], [9.36, 9.58, 9.23], [2.64, 3.3, 3.29], [5.87, 9.73, 5.91], [10.23, 7.24, 10.63], [10.8, 3.75, 4.49], [3.18, 6.23, 3.0], [5.98, 1.11, 6.91], [1.2, 10.46, 4.38], [10.03, 10.44, 6.5], [9.6, 6.23, 5.15], [4.94, 2.37, 9.61], [8.69, 10.75, 1.34], [6.79, 3.32, 7.45], [7.54, 7.33, 9.7], [10.56, 1.22, 10.61], [3.97, 4.54, 0.79], [8.31, 1.75, 5.05]]}}, "density": {"method": "The volume that VASP's r²SCAN+rVV10 gave after the learned potential's quench.", "known_error": "It was 4% from the measured density (root mean square) in 45 oxide glasses and dense films.", "g_per_cm3": 2.66}, "thermal_conductivity": {"method": "Calculated by the harmonic theory of Allen and Feldman, in r²SCAN+rVV10 without spin, by our plane-wave PAW DFT code. That relaxed the cell's atoms again at its volume, to 0.003 eV/Å, and found its force constants by perturbation theory, at 500 eV and Γ. They were interpolated to 4×4×4 wavevectors, with the long-ranged forces of the Born charges. A mode's diffusivity sums its couplings to the others by the heat flux, and we gave that sum's delta function a Gaussian's standard deviation of 1.7 meV, which is four spacings of the lower half of the modes. The modes have Bose–Einstein statistics, and the structure is frozen at every temperature. Anharmonicity, the long free paths of sound waves, any electrons' heat and a film's interfaces are left out.", "known_error": "It usually reads low, and it failed its check on films. For about 55 bulk oxide glasses at room temperature, it gave a median 0.8 of the measured value, and 0.65 to 1.1 for eight in ten. About a quarter of those were measured as diffusivities, which we multiplied by our own heat capacities. For 19 oxide and nitride films the median was 0.8 too, but that range was 0.5 to 1.6, and it predicted the changes between one laboratory's films no better than assuming none. In–Zn and In–Ga–Zn oxides read 0.45 to 0.75, and no oxide of Hf or Zr could be checked. Other temperatures are nearly unchecked, and the cold values can be much lower still, as Si₃N₄'s was at 100 K.", "at_300_k_w_per_m_k": 1.07, "along_x_y_and_z_at_300_k_w_per_m_k": [1.19, 1.02, 0.986], "by_temperature_w_per_m_k": {"100 K": 0.444, "150 K": 0.671, "200 K": 0.84, "250 K": 0.968, "300 K": 1.07, "400 K": 1.2, "500 K": 1.29, "600 K": 1.34}}, "dielectric_response": {"method": "Perturbation theory in r²SCAN+rVV10 by our DFT code, on a shifted 2×2×2 mesh, with the ions' part from the harmonic modes at Γ. One soft mode can dominate that part in a cell.", "known_error": "These weren't themselves checked against measurements. In 356 oxide cells both constants were a median 2% above those of a method in VASP, whose static constant erred by about 25% against measured oxides. That one was 1.6 to 1.8 times too high for five of nine films with much La or Zr, and only 0.4 to 0.6 of the four highest measured constants, those of Nb₂O₅, SrTa₂O₆, LaLuO₃ and a bismuth borate.", "electronic_dielectric_constant": 2.83, "static_dielectric_constant": 5.79, "mean_born_charges_e": {"Al": 2.93, "N": -2.15, "O": -1.75, "Si": 3.16}}, "run_times": ["r²SCAN+rVV10 relaxation, perturbation theory with a field and Allen–Feldman sums in our DFT code (101 atoms): 312 s on 16 vCPUs (AMD EPYC)."]}